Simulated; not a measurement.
{"material": "GaN with Lu on 8.33% of the cation sites, as a (0001) film at +1% biaxial strain", "wanted": "its permittivity, stiffness and piezoelectric constants", "series": ["GaN with 4 X on cation sites, in a cell of 48 formula units, as a film at +1% strain: the element X changes", "GaN with 4 Lu on cation sites, in a cell of 48 formula units, as a film: the strain changes", "GaN with n Lu on cation sites, in a cell of 48 formula units, as a film at +1% strain: the number n changes"], "method": "Plane-wave PAW DFT in our DFT code, at 0 K, in a neutral periodic cell of 48 formula units, Ga44Lu4N48, with a smooth cutoff centred at 570 eV (510 in HSE06). Structures were searched with the learned potential PET-MAD, and relaxed on the forces of r²SCAN+rVV10. The cations are in one fixed quasi-random arrangement. The film is a bulk cell with no surfaces, whose plane is held at this strain from the same composition's stress-free wurtzite phase (positive is tensile). Its height is free. Values in r²SCAN, PBEsol and LDA are each relaxed again in that functional, on its own lattice. Gaps are between the last filled and the first empty level on four k-points that include Γ, after a search for lower electronic states, and HSE06's are on the r²SCAN+rVV10 structures. Optical permittivities and Born charges are by perturbation theory, on k-points that our DFT code refines. The ions' harmonic response, the stiffness and the Berry phases are by finite differences on a shifted 2×2×2 k-mesh.", "definitions": "Permittivities are relative and at fixed strain, stiffnesses are at fixed field, and piezoelectric constants are the proper ones. All are those of one domain, with no part from moving walls, hopping defects or a change of phase. Axis 3 is c, from a cation to the anion that it bonds along c, and the tensors are averaged about it. d33f = e33/C33 and e31f = e31 − e33·C13/C33 are a clamped film's, kt² = e33²/(e33² + ε₀·ε33·C33), and the sound speed is the longitudinal one at open circuit. Stiffnesses are the slopes of the stress in the strained state, and C13 is that of σ3. The effective polar frequency is that at which one vibration with all the Born charges' strength would give the ions' part of the permittivity. The shifts are means along axis 3, for a field or a strain along it, and linearity is tested only there. Coordinations are Hoppe's effective ones.", "known_errors": ["Mean errors of r²SCAN+rVV10 against measurements at room temperature, with marks that were set beforehand: undoped wurtzites' stiffness, 5% on 15 values (mark 10%); undoped wurtzites' piezoelectric constants, 17% on 6 values (mark 20%); undoped wurtzites' static permittivity, 8% on 5 values (mark 15%); d33 in wurtzite alloys other than AlScN, 57% on 4 values (mark 30%), which misses; their gain in d33, 37% on 6 changes with doping (mark 50%); wurtzites' optical permittivity, 12% on 11 values (mark 10%) and 37% on 5 changes with doping (mark 50%), which misses.", "For GaN alone, the sizes were off by these amounts: static permittivity +0 to +1% (2 values); stiffness −2 to +5% (5 values); optical permittivity +1% (1 value).", "Most alloys' measured values are films' or resonators', and laboratories differ by up to about half, so that error may not all be the method's. Strained films, GaN's piezoelectric constants and hosts other than AlN, GaN and ZnO weren't checked against measurements.", "Against denser k-meshes, in three alloys, the semilocal permittivities, stiffnesses and e33 moved by 0.2% at most, and the shears' e by under 2%.", "In 8 polar cells VASP, along our DFT code's patterns of shifts, differed on average by 12.6% in the ions' part of ε33, 1.2% in e33 and 0.3% in C33.", "In 12 nitride alloys, the standard deviation between two or three quasi-random arrangements was 0 to 8% in e33, 1 to 12% in d33f and 0 to 5% in ε33."], "phases": {"wurtzite": {"static_permittivity_33": {"r²SCAN+rVV10": 11.37, "r²SCAN": 11.44, "PBEsol": 12.04, "LDA": 11.56}, "static_permittivity_11": {"r²SCAN+rVV10": 10.11, "r²SCAN": 10.19, "PBEsol": 10.7, "LDA": 10.29}, "optical_permittivity_33": {"r²SCAN+rVV10": 5.7, "r²SCAN": 5.69, "PBEsol": 6.22, "LDA": 6.02}, "optical_permittivity_11": {"r²SCAN+rVV10": 5.6, "r²SCAN": 5.59, "PBEsol": 6.09, "LDA": 5.9}, "e33_C_per_m2": {"r²SCAN+rVV10": 1.22, "r²SCAN": 1.14, "PBEsol": 1.17, "LDA": 1.24}, "e31_C_per_m2": {"r²SCAN+rVV10": -0.41, "r²SCAN": -0.37, "PBEsol": -0.39, "LDA": -0.43}, "e15_C_per_m2": {"r²SCAN+rVV10": -0.24, "r²SCAN": -0.21, "PBEsol": -0.23, "LDA": -0.26}, "d33f_pm_per_V": {"r²SCAN+rVV10": 3.77, "r²SCAN": 3.57, "PBEsol": 3.83, "LDA": 3.8}, "e31f_C_per_m2": {"r²SCAN+rVV10": -0.8, "r²SCAN": -0.73, "PBEsol": -0.77, "LDA": -0.84}, "thickness_coupling_kt2_percent": {"r²SCAN+rVV10": 4.4, "r²SCAN": 3.9, "PBEsol": 4.0, "LDA": 4.4}, "C33_GPa": {"r²SCAN+rVV10": 323, "r²SCAN": 320, "PBEsol": 305, "LDA": 326}, "C11_GPa": {"r²SCAN+rVV10": 316, "r²SCAN": 313, "PBEsol": 298, "LDA": 318}, "C12_GPa": {"r²SCAN+rVV10": 124, "r²SCAN": 119, "PBEsol": 116, "LDA": 126}, "C13_GPa": {"r²SCAN+rVV10": 105, "r²SCAN": 101, "PBEsol": 99, "LDA": 107}, "C44_GPa": {"r²SCAN+rVV10": 91, "r²SCAN": 92, "PBEsol": 86, "LDA": 90}, "sound_speed_along_c_km_per_s": {"r²SCAN+rVV10": 7.21, "r²SCAN": 7.19, "PBEsol": 7.02, "LDA": 7.16}, "gap_eV": {"r²SCAN+rVV10": 2.25, "r²SCAN": 2.25, "PBEsol": 1.8, "LDA": 2.04, "HSE06": 3.11}, "lattice_constants_A": {"r²SCAN+rVV10": [3.253, 5.171], "r²SCAN": [3.261, 5.183], "PBEsol": [3.258, 5.181], "LDA": [3.227, 5.135]}, "what_explains_them_in_r²SCAN+rVV10": {"c_over_a": 1.589, "mean_u": 0.3818, "least_and_most_buckling_of_a_column_A": [0.5, 0.65], "volume_per_cation_site_A3": 23.7, "density_g_per_cm3": 6.481, "by_element": {"Ga": {"coordination": 4.0, "bond_A": 1.96, "bader_charge_e": 1.65, "born_charge_11_33_e": [2.67, 2.78], "shift_against_N_pm_per_MV_per_cm": 0.25, "shift_against_N_pm_per_percent_of_strain": 0.86}, "Lu": {"coordination": 4.0, "bond_A": 2.156, "bader_charge_e": 1.97, "born_charge_11_33_e": [2.8, 3.22], "shift_against_N_pm_per_MV_per_cm": 0.41, "shift_against_N_pm_per_percent_of_strain": 3.03}, "N": {"coordination": 3.9, "bond_A": 1.969, "bader_charge_e": -1.68, "born_charge_11_33_e": [-2.68, -2.82]}}, "mean_stress_in_the_plane_GPa": 3.8, "effective_polar_frequency_11_33_per_cm": [530, 497], "ions'_part_of_the_permittivity_33": {"linear": 5.67, "between fields of ±1 MV/cm": 5.67}, "with_the_ions_clamped": {"e33_C_per_m2": -0.82, "C33_GPa": 417}, "ions'_part_of_e33_C_per_m2": {"linear": 2.03, "between strains of ±0.5%": 2.03}}}}, "changes": {"from": "GaN with Lu on 8.33% of the cation sites, as a (0001) film at 0% biaxial strain", "the wurtzite phase's static permittivity along c": {"r²SCAN+rVV10": 0.26, "r²SCAN": 0.24, "PBEsol": 0.28, "LDA": 0.28, "methods_agree_on_the_sign": "yes"}, "the wurtzite phase's e33, in C/m²": {"r²SCAN+rVV10": 0.19, "r²SCAN": 0.17, "PBEsol": 0.19, "LDA": 0.19, "methods_agree_on_the_sign": "yes"}, "the wurtzite phase's d33 with its plane clamped, in pm/V": {"r²SCAN+rVV10": 0.74, "r²SCAN": 0.72, "PBEsol": 0.79, "LDA": 0.77, "methods_agree_on_the_sign": "yes"}, "the wurtzite phase's thickness coupling kt², in %": {"r²SCAN+rVV10": 1.3, "r²SCAN": 1.2, "PBEsol": 1.2, "LDA": 1.3, "methods_agree_on_the_sign": "yes"}, "the wurtzite phase's C33, in GPa": {"r²SCAN+rVV10": -19, "r²SCAN": -19, "PBEsol": -19, "LDA": -20, "methods_agree_on_the_sign": "yes"}}, "r²SCAN+rVV10_structure_of_the_wurtzite_phase": {"cell_A": [[9.76, 0.0, 0.0], [0.0, 11.27, 0.0], [0.0, 0.0, 10.342]], "fractional_positions": {"Ga": "0.9994 0.0017 0.0002; 0.1654 0.2503 0.9990; 0.0012 0.1666 0.2510; 0.1589 0.4148 0.2476; 0.9948 0.9997 0.5010; 0.1610 0.2515 0.5010; 0.9999 0.1672 0.7500; 0.1638 0.4184 0.7528; 0.9987 0.5005 0.0001; 0.1648 0.7496 0.9999; 0.0024 0.6672 0.2509; 0.1603 0.9155 0.2472; 0.9942 0.4984 0.5012; 0.1598 0.7531 0.5011; 0.0003 0.6658 0.7498; 0.1636 0.9165 0.7547; 0.3323 0.0002 0.0031; 0.5003 0.2475 0.0035; 0.3303 0.1714 0.2482; 0.5054 0.4090 0.2508; 0.5056 0.2454 0.4978; 0.3314 0.1619 0.7530; 0.3318 0.5010 0.0082; 0.4960 0.7524 0.9962; 0.3294 0.6765 0.2488; 0.5018 0.9194 0.2472; 0.5051 0.7529 0.5047; 0.3286 0.6697 0.7514; 0.5006 0.9172 0.7535; 0.6682 0.0002 0.0000; 0.8341 0.2489 0.0004; 0.6692 0.1643 0.2501; 0.8358 0.4109 0.2507; 0.6732 0.9980 0.5003; 0.8336 0.2488 0.5003; 0.6688 0.1608 0.7501; 0.8381 0.4159 0.7513; 0.6683 0.4956 0.0010; 0.8386 0.7530 0.9982; 0.8378 0.9202 0.2503; 0.6762 0.4998 0.5027; 0.8346 0.7505 0.5035; 0.6714 0.6697 0.7528; 0.8356 0.9173 0.7509", "Lu": "0.3326 0.9998 0.4922; 0.5001 0.4141 0.7465; 0.3293 0.5035 0.4818; 0.6670 0.6677 0.2431", "N": "0.0003 0.0039 0.1883; 0.1644 0.2509 0.1872; 0.9984 0.1643 0.4410; 0.1451 0.4097 0.4338; 0.0002 0.0015 0.6911; 0.1671 0.2506 0.6920; 0.0000 0.1670 0.9391; 0.1664 0.4176 0.9437; 0.9968 0.5013 0.1887; 0.1636 0.7502 0.1878; 0.9980 0.6638 0.4413; 0.1471 0.9118 0.4341; 0.0001 0.4996 0.6910; 0.1634 0.7528 0.6912; 0.0005 0.6657 0.9385; 0.1653 0.9166 0.9442; 0.3305 0.0023 0.1966; 0.5009 0.2447 0.1916; 0.3312 0.1844 0.4349; 0.5188 0.4097 0.4428; 0.3306 0.9961 0.7013; 0.5003 0.2303 0.6855; 0.3326 0.1667 0.9431; 0.4970 0.4158 0.9548; 0.3333 0.5012 0.2036; 0.4852 0.7597 0.1818; 0.3329 0.6904 0.4363; 0.5190 0.9117 0.4348; 0.3189 0.5080 0.6901; 0.5002 0.7501 0.6954; 0.3312 0.6662 0.9415; 0.5003 0.9192 0.9421; 0.6693 0.9997 0.1885; 0.8355 0.2466 0.1900; 0.6709 0.1625 0.4391; 0.8342 0.4136 0.4398; 0.6691 0.9960 0.6906; 0.8328 0.2493 0.6903; 0.6672 0.1665 0.9402; 0.8347 0.4147 0.9401; 0.6697 0.4837 0.1875; 0.8500 0.7594 0.1853; 0.6686 0.6657 0.4517; 0.8346 0.9149 0.4400; 0.6832 0.5072 0.6908; 0.8366 0.7525 0.6931; 0.6677 0.6668 0.9467; 0.8343 0.9184 0.9394"}}, "run_times": ["one phase's search with PET-MAD, and its r²SCAN+rVV10 relaxations in our DFT code (96 atoms): 175 s on 4 vCPUs (AMD EPYC).", "one phase's search with PET-MAD, and its r²SCAN+rVV10 relaxations in our DFT code (96 atoms): 116 s on 8 vCPUs (AMD EPYC).", "one phase's r²SCAN+rVV10 relaxations in our DFT code as a clamped film, with starts and steps from PET-MAD (96 atoms): 237 s on 8 vCPUs (Intel Xeon).", "r²SCAN+rVV10 relaxations and responses to fields and strains, for 1 phase, in our DFT code (96 atoms): 8,152 s on 16 vCPUs (AMD EPYC 9755).", "the phases relaxed again in r²SCAN, in our DFT code, with steps from PET-MAD (96 atoms): 68 s on 8 vCPUs (AMD EPYC).", "r²SCAN relaxations and responses to fields and strains, for 1 phase, in our DFT code (96 atoms): 7,290 s on 16 vCPUs (AMD EPYC 9755).", "the phases relaxed again in PBEsol, in our DFT code, with steps from PET-MAD (96 atoms): 68 s on 8 vCPUs (AMD EPYC).", "PBEsol relaxations and responses to fields and strains, for 1 phase, in our DFT code (96 atoms): 5,683 s on 16 vCPUs (Intel Xeon Platinum 8488C).", "the phases relaxed again in LDA, in our DFT code, with steps from PET-MAD (96 atoms): 78 s on 8 vCPUs (Intel Xeon).", "LDA relaxations and responses to fields and strains, for 1 phase, in our DFT code (96 atoms): 5,531 s on 16 vCPUs (AMD EPYC 9755).", "HSE06 single points in our DFT code, with a search for lower electronic states (96 atoms): 384 s on 16 vCPUs (Intel Xeon)."]}